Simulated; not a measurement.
{"formula": "LaPtCuGa2", "space_group": "P4/nmm", "property": "electric field gradients and quadrupole couplings", "method": {"name": "r²SCAN", "program": "dft", "known_error": "These runs use's own PAW data, which differ from the ground state's."}, "notes": ["The gradients are for atoms at rest. Vzz is the tensor's principal value of largest size. A coupling is the size of eQVzz/h, for the isotope's tabulated quadrupole moment Q (Stone, IAEA, INDC(NDS)-0833, 2021). A site's number counts its element's sites in the structure's order.", "Spin–orbit coupling is left out, which can move the gradients at and beside Pt. In our tests it moved some heavy elements' by next to nothing, and Bi's in Bi₂Se₃ by over half.", "We haven't compared a gradient at Pt with measurement, so the known error doesn't cover it."], "caution": "Some of these results are doubtful; see the notes after them.", "values": {"sites": {"La": {"Vzz_1e21_V_per_m2": 1.04, "asymmetry": 0.0, "isotope": "139La", "quadrupole_coupling_size_MHz": 5.19, "highest_NQR_line_MHz": 1.11}, "Pt": {"Vzz_1e21_V_per_m2": -4.14, "asymmetry": 0.0, "Vzz_axis": "along c"}, "Cu": {"Vzz_1e21_V_per_m2": -0.06, "asymmetry": 0.0, "isotope": "63Cu", "quadrupole_coupling_size_MHz": 0.339, "highest_NQR_line_MHz": 0.169}, "Ga1": {"Vzz_1e21_V_per_m2": -5.93, "asymmetry": 0.0, "isotope": "69Ga", "quadrupole_coupling_size_MHz": 24.5, "highest_NQR_line_MHz": 12.3}, "Ga2": {"Vzz_1e21_V_per_m2": -2.87, "asymmetry": 0.0, "isotope": "69Ga", "quadrupole_coupling_size_MHz": 11.9, "highest_NQR_line_MHz": 5.93}}}, "structure": {"origin_choice": 2, "cell": {"a": 4.216, "c": 10.48}, "sites": [["La", "2c", 0.25, 0.25, 0.257], ["Pt", "2a", 0.75, 0.25, 0], ["Cu", "2c", 0.25, 0.25, 0.6278], ["Ga", "2b", 0.75, 0.25, 0.5], ["Ga", "2c", 0.25, 0.25, 0.8628]], "relaxed_in": "r²SCAN", "starting_structure": "a calculated one from the Open Quantum Materials Database"}, "ground_state": {"method": "r²SCAN", "program": "dft", "energy_above_hull_meV_per_atom": 56, "magnetic_order": "none"}, "notes_on_the_results": {"notes": ["By Löwdin's projections in the DFT code, Pt's d orbitals hold 8.95 electrons, and dxy + dx²−y² − (dxz + dyz)/2 − dz² is −0.06, with z along the axis of Vzz. These counts move charge from anions to cations, so they compare only between sites with like neighbours, and to about 0.03 electron. A positive imbalance makes Vzz more positive, but uneven p orbitals, which aren't counted, often outweigh it.", "The gradient at Pt is what is left of large parts that cancel.", "At La, Cu, Ga1 and Ga2, a coarser mesh of k-points may change the gradient by up to a quarter, or by 0.04 × 10²¹ V/m² where it is small."]}, "run_times": {"this_property": ["r²SCAN single point with electric field gradients (10 atoms, 2,250 k-points): 2.4 min on 4 vCPUs (Intel Xeon).", "r²SCAN single point with electric field gradients on a coarser k-mesh as a check (10 atoms, 968 k-points): 69 s on 4 vCPUs (Intel Xeon).", "r²SCAN single point (10 atoms, 486 k-points): 41 s on 4 vCPUs (AMD EPYC).", "Together these used 17 vCPU-minutes."]}}